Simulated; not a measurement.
{"formula": "MnZnSb", "space_group": "P2_1/m", "property": "relaxed structure and formation energy", "method": {"name": "r²SCAN", "program": "dft", "known_error": "On magnetic metals in our tests, it missed measured formation enthalpies by 0.08 eV per atom and volumes by 2% on average. Its competing phases and elements may have used any of our builds. Put on one zero, their energies agreed within 0.13 meV per atom in nine of ten, but about one magnetic run in fifty ended in another state."}, "notes": ["A learned potential took the relaxation's first steps, and DFT finished it. No distortion of lower symmetry was looked for, except any that an order of spins or orbitals brings, so the crystal may be unstable against one.", "The values with spin–orbit coupling rest on a further run, with no atom moved and the spins started along c. All the others leave it out.", "The hull is built from a list of measured and predicted phases of these elements, in the same method. Most of those were relaxed by a learned potential and then loosely by DFT, which in a few left the potential's cell as it was.", "In our tests the cohesive energies of 22 transition metals missed by 0.4 eV per atom on average, and a compound carries its elements' errors in proportion.", "The states at the Fermi level are averaged over about 0.1 eV.", "r²SCAN can give a metal moments that are too large, or that the real one lacks, and can choose the wrong order.", "r²SCAN's large moments on Mn made several metals' volumes over 5% too large in our tests."], "caution": "Some of these results are doubtful; see the notes after them.", "structure": {"cell": {"a": 4.337, "b": 4.227, "c": 6.192, "beta": 91.81}, "sites": [["Mn", "2e", 0.2269, 0.25, 0.4994], ["Zn", "2e", 0.7369, 0.25, 0.2258], ["Sb", "2e", 0.7242, 0.25, 0.7881]], "relaxed_in": "r²SCAN", "before_relaxation": {"source": "a calculated one from the Open Quantum Materials Database", "space_group": "P4/nmm", "origin_choice": 2, "cell": {"a": 4.122, "c": 6.232}, "sites": [["Mn", "2a", 0.75, 0.25, 0], ["Zn", "2c", 0.25, 0.25, 0.2713], ["Sb", "2c", 0.25, 0.25, 0.7101]]}}, "values": {"formation_energy_eV_per_atom": -0.126, "energy_above_hull_meV_per_atom": 38, "cohesive_energy_eV_per_atom": 2.54, "band_gap_eV": 0.0, "states_at_fermi_level_per_eV_per_atom": 0.4, "unenhanced_sommerfeld_coefficient_mJ_per_K2_per_mol_of_atoms": 0.94, "density_g_per_cm3": 7.09, "volume_Å3_per_atom": 18.91, "magnetic_order": "antiferromagnetic", "kind_of_order_is_decided_in_this_method": true, "net_moment_μB_per_formula_unit": 0.0, "formation_energy_with_spin_orbit_eV_per_atom": -0.124, "band_gap_with_spin_orbit_eV": 0.0, "states_at_fermi_level_with_spin_orbit_per_eV_per_atom": 0.4, "dimensions_of_bonding": 3, "is_polar": false, "nearest_neighbours_Å": {"Mn–Zn": 2.68, "Zn–Sb": 2.71}, "neighbours": {"Mn": "4 Zn (1 at 2.68, 2 at 2.71 and 1 at 2.83 Å), 4 Sb (1 at 2.76, 2 at 2.78 and 1 at 2.86 Å) and 4 Mn (2 at 2.89 and 2 at 3.17 Å) [cuboctahedron]", "Zn": "4 Mn (1 at 2.68, 2 at 2.71 and 1 at 2.83 Å) and 5 Sb (1 at 2.71, 2 at 2.91 and 2 at 3.15 Å)", "Sb": "5 Zn (1 at 2.71, 2 at 2.91 and 2 at 3.15 Å) and 4 Mn (1 at 2.76, 2 at 2.78 and 1 at 2.86 Å)"}, "shortest_distances_of_other_pairs_Å": {"Sb–Sb": 3.93}, "lowest_mixture_of_other_formulas": [{"formula": "MnSb", "space_group": "P6_3/mmc", "share_of_atoms": 0.476, "formation_energy_eV_per_atom": -0.235, "structure_is_from": "the Materials Project"}, {"formula": "MnZn3", "space_group": "Pm-3m", "share_of_atoms": 0.381, "formation_energy_eV_per_atom": -0.101, "structure_is_from": "the Materials Project"}, {"formula": "ZnSb2", "space_group": "P2_1/c", "share_of_atoms": 0.143, "formation_energy_eV_per_atom": -0.097, "structure_is_by_analogy": true}], "energy_above_that_mixture_meV_per_atom": 38}, "measured": ["Measured on MnZnSb (ZrSiSe type, P4/nmm): density 7.11 g/cm³ (refined occupancies Mn 0.889, Zn 0.942, X-ray diffraction)."], "notes_on_the_results": {"notes": ["The crystal's relaxation began in space group P4/nmm with 6 atoms in the primitive cell, and didn't keep that symmetry.", "The formation energy is relative to antiferromagnetic δ-Mn (lower in r²SCAN than its usual form), hcp Zn and rhombohedral Sb.", "Another structure of this formula, one built by analogy with a form of NiZnSb, in space group I-4m2, lies 82 meV per atom above the crystal.", "Against the structure on which the magnetic orders were first compared, the lowest one's relaxation strains the crystal by up to 3.0% and shifts atoms by up to 0.11 Å."]}, "run_times": {"relaxation_and_ground_state": ["The learned potential PET-OMat, first guess at the structure, which DFT may not use (6 atoms): 10 s on 4 vCPUs (AMD EPYC).", "r²SCAN single point, 20 runs (spin-polarised): from 4 s (6 atoms, 96 k-points) to 2.1 min (12 atoms, 432 k-points) on 4 vCPUs, summing to 8.4 min.", "r²SCAN relaxation, 5 runs (spin-polarised): from 23 s (6 atoms, 384 k-points, 6 steps) to 72 s (12 atoms, 180 k-points, 7 steps) on 4 vCPUs (Intel Xeon), summing to 3.7 min.", "r²SCAN single point with band energies (12 atoms, 432 k-points, bands at 276 k-points, spin-polarised): 97 s on 4 vCPUs (Intel Xeon 6975P-C).", "r²SCAN single point with density of states (12 atoms, 105 k-points, 840-point k-mesh for the density of states, spin-polarised): 30 s on 4 vCPUs (AMD EPYC 9R45).", "r²SCAN+SOC single point with density of states (12 atoms, 105 k-points, 840-point k-mesh for the density of states): 91 s on 16 vCPUs (AMD EPYC).", "Together these used 82 vCPU-minutes."]}}